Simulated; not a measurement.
{"formula": "Cu3Ga3SiSe8", "space_group": "P-4", "property": "effective masses", "method": {"name": "r²SCAN without spin–orbit coupling or phonons, as the bare bands' conductivity masses, averaged over each edge's carriers at 300 K", "program": "The DFT code and BoltzTraP2 26.3.1", "known_error": "In our tests against HSE06 with spin–orbit coupling, r²SCAN's mean masses were 8% off for the electrons of 12 semiconductors and 13% off for the holes of nine, which were mostly too light."}, "notes": ["A carrier's mass is the harmonic mean over directions.", "The distance to the next band is the least at one k-point, among the states within 0.1 eV of the edge.", "The remaining notes are on the crystal's structure and ground state.", "r²SCAN puts Cu's and Ag's filled d levels too high, so such a compound's gap is typically 0.6 to 1.1 eV too narrow, and can close."], "values": {"electron_mass_mₑ": 0.16, "electron_masses_by_direction_mₑ": {"in the ab plane": 0.15, "along c": 0.19}, "electron_density_of_states_mass_mₑ": 0.15, "effective_density_of_conduction_states_at_300_K_per_cm3": 1.5e+18, "conduction_bottom_at": "Γ", "distance_to_the_next_conduction_band_eV": 0.73, "hole_mass_mₑ": 1.0, "hole_masses_by_direction_mₑ": {"in the ab plane": 1.0, "along c": 1.1}, "hole_density_of_states_mass_mₑ": 2.3, "effective_density_of_valence_states_at_300_K_per_cm3": 8.9e+19, "valence_top_at": "Γ", "distance_to_the_next_valence_band_eV": 0.0}, "structure": {"cell": {"a": 5.612, "c": 10.688}, "sites": [["Cu", "1a", 0, 0, 0], ["Cu", "2g", 0, 0.5, 0.2611], ["Ga", "1c", 0.5, 0.5, 0], ["Ga", "2g", 0, 0.5, 0.7418], ["Si", "1b", 0, 0, 0.5], ["Se", "4h", 0.2479, 0.2488, 0.3895], ["Se", "4h", 0.247, 0.7483, 0.1297]], "relaxed_in": "r²SCAN", "starting_structure": "a calculated one from the Materials Project"}, "ground_state": {"method": "r²SCAN", "program": "dft", "energy_above_hull_meV_per_atom": 6, "magnetic_order": "none"}, "run_times": {"this_property": ["r²SCAN single point with band energies (15 atoms, 36 k-points, bands at 36 k-points): 32 s on 4 vCPUs (AMD EPYC).", "r²SCAN single point with band energies, 5 runs (15 atoms, 36 k-points): from 36 s (bands at 320 k-points) to 51 s (bands at 271 k-points) on 16 vCPUs (AMD EPYC), summing to 3.7 min.", "BoltzTraP2, band interpolation and Boltzmann transport (15 atoms, 6 bands, 732 irreducible k-points): 18 s on 4 vCPUs (Intel Xeon).", "Together these used 63 vCPU-minutes."]}}